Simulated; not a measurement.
{"title": "Cl• breaking the Ge–Si back bond of (*Si)₂(*SiCl)GeCl, from the Ge side, on Si(100)-(2×1), with one Cl on each dimer atom", "sort": "a radical's attack on a back bond", "process": "chemical etching, by neutral molecules or atoms in a vacuum, with no ions, light or solvent", "equation": "(*Si)₂(*SiCl)GeCl + Cl(g) → (*Si)(*SiCl)GeCl₂ + *Si•", "notation": "A star marks an atom that is bound to the rest of the solid, a dot a dangling bond, and (g) one molecule or atom in the gas.", "surface": "Si(100)-(2×1), with one Cl on each dimer atom. Ge took the place of the reacting Si atom.", "molecules": ["Cl, chlorine atom"], "series": [{"series": "A radical breaks one of a surface atom's bonds (the etchant: Cl; the surface: Si(100)-(2×1), with one Cl on each dimer atom; the site: 1; the atom's end groups: Cl; the atom's bonds to the solid: 3; the atom that the radical attacks: the reacting one; the reacting element: Ge; the kind of bond: one to the solid)", "what_changes": "the bond", "here": "to *Si (a back bond)"}, {"series": "A radical breaks one of a surface atom's bonds (the etchant: Cl; the surface: Si(100)-(2×1), with one Cl on each dimer atom; the site: 1; the bond: to *Si (a back bond); the atom's end groups: Cl; the atom's bonds to the solid: 3; the atom that the radical attacks: the reacting one)", "what_changes": "the reacting element", "here": "Ge"}, {"series": "A radical breaks one of a surface atom's bonds (the etchant: Cl; the surface: Si(100)-(2×1), with one Cl on each dimer atom; the site: 1; the atom's end groups at first: Cl; the atom that the radical attacks: the reacting one; the reacting element: Ge; the kind of bond: one to the solid; the earlier steps' gas: Cl₂)", "what_changes": "the number of earlier steps on that atom, and where an atom has unlike bonds the one that breaks", "here": "0, (*Si)₂(*SiCl)GeCl, bond to *Si (a back bond)"}, {"series": "A radical breaks one of a surface atom's bonds (the etchant: X; the surface: Si(100)-(2×1), with one X on each dimer atom; the site: 1; the bond: to *Si (a back bond); the atom's end groups: X; the atom's bonds to the solid: 3; the atom that the radical attacks: the reacting one; the reacting element: Ge)", "what_changes": "the halogen X", "here": "Cl"}], "method": {"slab": "The slab was cut from the bulk crystal, with 7 atomic layers and an H-capped back. The lowest 2 layers and their H are held. For this record DFT relaxed all but the 32 held atoms of the slab's 80 (GeSi₅₅H₁₆Cl₈), in a periodic cell of 10.87 by 10.87 Å at 90° (1.18 nm²) that is 27.5 Å high.", "dft": "Plane-wave PAW DFT, with a cutoff of 510 eV (around which the plane waves fade out), a 2×2 mesh of k-points shifted from Γ by 0.5 and 0.5 of a step, Gaussian smearing of 0.01 eV and a dipole correction. Each gas is one molecule in a box, at the same cutoff. Structures were converged on r²SCAN+rVV10's own forces, to 0.03 eV/Å unless a doubt says otherwise, by our optimiser, in which a learned potential only chooses the next point. Each energy is then a single point with a search for lower electronic states, magnetic ones included. The values in HSE06-D3(BJ), rev-vdW-DF2 and RPBE are such single points on r²SCAN+rVV10's structures, and not those methods' own minima or saddles. RPBE has no dispersion term, so can put a state that dispersion binds, as it does a large adsorbed molecule, far too high.", "search": "Paths were searched with the potential PET-MAD (PET-MAD-S 1.6, learned from r²SCAN without spin), with D3(BJ) added. From 2 choices of reacting atoms it relaxed 100 poses with the bonds half made, tried to climb from 10 of them to saddles, and drove the bonds from 10 other starts, and found 10 paths, repeats included. The lowest paths, if any, were then tried in DFT. A lower path, or another reaction altogether, may exist. Any barrier between the gas and the path's start wasn't searched for in DFT. Beside those counts, a second search from 26 new starts, with another learned potential, offered DFT two further paths. Paths that begin after some other reaction were refused. That was so for 6 of the first search's tries, so another reaction may come first. The lowest product was also sought by a second search, from new starts. Products with no other broken bond were also sought from every side of the bond. DFT also relaxed an adsorbed form that an earlier search had met on this surface, for this step or another. That gave the adsorbed complex. DFT's best path from those searches strayed from the named mechanism, with its top at -0.23 eV from the reactants apart in r²SCAN+rVV10. In a further try DFT led the etchant to the bond along 1 open line, which PET-MAD had helped to choose. On a line, one of the etchant's atoms was held near points 0.2 Å apart while the rest relaxed roughly, and was then let go. Saddles were sought freely from the humps of any line that ended as asked. Of 1 start, 1 gave the step's new bonds with no other change, and none took the etchant to another atom or bond. The path that is given came from that try.", "clusters": "A value “on a cluster” is the slab's in HSE06-D3(BJ), plus the named method's less HSE06-D3(BJ)'s on H15Cl2GeSi8, which is cut from each structure around the reacting atoms, with H on its 15 cut bonds. A gas is its own cluster. Those runs are the DFT code's, all-electron and scalar-relativistic, with the functionals in x2c-TZVPPall with added diffuse functions, and with no counterpoise correction. CCSD(T) is on restricted Hartree–Fock orbitals, with a frozen core and frozen natural orbitals, in x2c-TZVPPall, and MP2 adds the step to x2c-QZVPPall with diffuse functions, without extrapolating. Whatever the cluster leaves out, such as most of a molecule's binding by dispersion, stays the hybrid's. As a test of the cut, the change from r²SCAN+rVV10 to HSE06-D3(BJ) in the reaction energy differs by 0.02 eV between cluster and slab, or 1% of that value.", "zero_point_terms": "They are harmonic, from the vibrations of 9 atoms at and around the reacting bonds, with all the others held.", "warnings": "The optimiser's points go through the program's interface for dynamics, which can warn of a trajectory's energy whenever the search jumps to an unrelated structure. A real change of electronic state at a given structure shows against its single point, and is then listed as a doubt."}, "known_errors": ["For five abstractions of H from silanes and germane by H or Br atoms in the gas, whose measured activation energies are 0.03 to 0.22 eV, r²SCAN+rVV10 and HSE06-D3(BJ) gave no barrier, and CCSD(T) on r²SCAN+rVV10's paths was 67% too low, so all missed our mark. The highest step of one atom's removal didn't predict the measured activation energies of eight whole etches of Si and SiO₂, and missed our mark. Three of those, all by halogens or their atoms, had a stage for which no path to a stable product was found, and the other five were off by 0.8 eV on average (about 80%).", "In a random 44 steps with a whole barrier, a harder search from another seed moved that by a mean 0.04 eV (3%), and lowered no highest saddle by over 0.05 eV, but in two it found only a barrier 0.3 or 0.5 eV (5 or 48%) higher. Of eight with a partial or stray path, it lowered one by 1.05 eV (75% of those barriers' mean). Of 11 with no barrier, it gave a saddle in one. ", "Energies are electronic ones, extrapolated to no smearing, with no zero-point, thermal or entropy terms and no spin–orbit coupling. They hold for this slab and coverage, and the slab's size wasn't varied for this case."], "doubts": ["Semilocal DFT spreads an unpaired electron too widely, which usually lowers a radical's barriers, and can remove them.", "Spin–orbit coupling is left out. It lowers a free halogen atom more than a bound one, so energies from the gas are too low, slightly for Cl and most for I."], "reacting_bonds": {"mechanism_searched": "The radical binds to the reacting Ge atom, and the bond parts. An attack on the bond's other atom is another step.", "site_and_mechanism": "directly", "bonds_to_form": ["Ge49–Cl81"], "bonds_to_break": ["Ge49–Si48"]}, "outcome": "No barrier was found along this path. DFT followed it to the reacted state. It starts 0.22 eV below the reactants apart, with the gas's nearest atom 3.4 Å from one of the surface's. The etchant was led in along one line, and was let go 2.6 Å from the atom at which it was aimed. From any point to a later one the energy rose by no more than 0.06 eV. The gas can also stay whole, as the adsorbed complex, and the barrier from that is unknown. A free etchant may well be drawn to another atom first.", "values": [{"quantity": "barrier from the path's start to its end", "definition": "No saddle was found, in r²SCAN+rVV10. The other methods didn't test that.", "eV": {"r²SCAN+rVV10": 0.0}}, {"quantity": "adsorption energy", "definition": "The energy of the adsorbed complex less that of the reactants apart. It's negative where the gas binds, before it reacts. Only places near the reacting sites were searched.", "eV": {"r²SCAN+rVV10": -0.37, "CCSD(T) on a cluster": -0.02, "HSE06-D3(BJ)": -0.24, "rev-vdW-DF2": -0.51, "RPBE": 0.16, "ωB97M-V on a cluster": -0.15}, "agreement": "The slab's 3 methods with dispersion agree on the sign, and span 0.27 eV, or 73% of r²SCAN+rVV10's value. RPBE, without dispersion, has the opposite sign to r²SCAN+rVV10.", "zero_point_term_to_add_eV": {"r²SCAN+rVV10": 0.02}}, {"quantity": "reaction energy", "definition": "The energy of the path's end less that of the reactants apart. It's negative where the step releases energy. The product is the minimum in which this path ends, and may not be the lowest.", "eV": {"r²SCAN+rVV10": -1.19, "CCSD(T) on a cluster": -0.82, "HSE06-D3(BJ)": -1.09, "rev-vdW-DF2": -1.23, "RPBE": -0.47, "ωB97M-V on a cluster": -0.99}, "agreement": "The slab's 3 methods with dispersion agree on the sign, and span 0.14 eV, or 12% of r²SCAN+rVV10's value. RPBE, without dispersion, has the same sign as r²SCAN+rVV10.", "zero_point_term_to_add_eV": {"r²SCAN+rVV10": 0.02}}], "notes": ["A separate search over sites and conformers found no product of this equation alone that lies more than 0.05 eV below this path's.", "HSE06-D3(BJ)'s values, and those on a cluster that build on them, are less sure, since the program warned of the path's end (dispersion reference change)."], "states": {"about": "All of these are r²SCAN+rVV10's, unless a key names another method. An atom's number is its place in the cell, and a bonded neighbour is any atom within about 1.3 times the sum of the covalent radii, which at a saddle can be a mere contact. Energies count from the surface before the step, with any arriving gas far away. Bader's charges are left out where their basins were doubtful, and on a slab with covalent bonds between like atoms, where their signs can mislead. Löwdin's are on another scale, and are too positive by the electrons that their orbitals miss, as their mean shows. Atoms' moments are Hirshfeld's. A slab's gap and edges are those of the whole thin slab at its k-points, surface states and underside included, so they aren't the material's own. Those points omit Γ, so they can overstate even the slab's gap, and serve only to compare states. The dipole is the whole cell's, and is positive where its positive end is on top.", "in_order": [{"state": "the surface before the step", "is": "a minimum", "lengths_Å": {"Ge49–Si48": 2.4}, "bonded_neighbours_Å": {"Si48": "Si56 2.35, Si36 2.35, Si33 2.37, Ge49 2.40", "Ge49": "Cl73 2.16, Si48 2.40, Si41 2.40, Si52 2.46"}, "loewdin_charges_e": {"Si48": 0.02, "Ge49": 0.25, "mean of all atoms": 0.04}, "gap_eV": {"r²SCAN+rVV10": 1.51, "HSE06-D3(BJ)": 1.95}, "band_edges_from_the_vacuum_eV": {"r²SCAN+rVV10": {"highest_filled": -6.27, "lowest_empty": -4.77}, "HSE06-D3(BJ)": {"highest_filled": -6.61, "lowest_empty": -4.65}}, "dipole_e_Å": -0.71}, {"state": "the arriving gas", "is": "an atom of Cl", "bonded_neighbours_Å": {"Cl81": "none"}, "loewdin_charges_e": {"Cl81": 0.01, "mean of all atoms": 0.01}, "moments_muB": {"molecule": 1.0, "Cl81": 1.0}}, {"state": "the adsorbed complex", "is": "a minimum off the path, the lowest that was found with the gas whole, which may lie at another site", "energy_eV": -0.37, "lengths_Å": {"Cl81–Cl73": 2.71, "Cl81–Cl77": 3.1}, "bonded_neighbours_Å": {"Cl73": "Ge49 2.21", "Cl77": "Si53 2.06", "Cl81": "none"}, "loewdin_charges_e": {"Cl73": -0.09, "Cl77": -0.16, "Cl81": -0.21, "mean of all atoms": 0.04}, "moments_muB": {"cell": 1.0, "Cl81": 0.65, "Cl73": 0.25}, "gap_eV": {"r²SCAN+rVV10": 0.31, "HSE06-D3(BJ)": 0.97}, "dipole_e_Å": -0.79}, {"state": "the path's start", "is": "no minimum, but the outer end of the line along which the etchant was led", "energy_eV": -0.22, "lengths_Å": {"Ge49–Cl81": 5.1, "Ge49–Si48": 2.4}}, {"state": "the path's end", "is": "a minimum", "energy_eV": -1.19, "lengths_Å": {"Ge49–Cl81": 2.2, "Ge49–Si48": 3.06}, "bonded_neighbours_Å": {"Si48": "Si36 2.33, Si56 2.34, Si33 2.35", "Ge49": "Cl81 2.20, Cl73 2.21, Si41 2.42, Si52 2.48", "Cl81": "Ge49 2.20"}, "loewdin_charges_e": {"Si48": 0.03, "Ge49": 0.44, "Cl81": -0.24, "mean of all atoms": 0.04}, "moments_muB": {"cell": -1.0, "Si48": -0.41}, "gap_eV": {"r²SCAN+rVV10": 0.74, "HSE06-D3(BJ)": 1.05}, "dipole_e_Å": -0.74}]}, "structures": {"about": "Positions in Å of the reacting groups and the atoms that hold them, with the vacuum along +z. The minima and saddles are r²SCAN+rVV10's. The slab is periodic in its plane, so two bonded atoms may be printed a cell apart.", "the path's start": "Si33 -0.01 5.44 12.47; Si36 2.72 2.72 12.26; Si41 4.16 6.76 13.71; Si48 1.38 3.99 13.72; Ge49 3.23 4.92 14.93; Si52 4.97 3.18 14.95; Si56 0.49 2.20 14.95; Cl73 2.83 5.40 17.01; Cl81 4.89 5.26 19.74", "the path's end": "Si33 -0.02 5.44 12.47; Si36 2.72 2.72 12.23; Si41 4.20 6.78 13.77; Si48 1.36 3.96 13.66; Ge49 3.63 5.07 15.40; Si52 5.00 3.05 14.97; Si56 0.48 2.20 14.93; Cl73 1.63 5.46 16.25; Cl81 4.76 5.52 17.24"}, "run_times": ["r²SCAN+rVV10 relaxation, with the learned potential PET-MAD choosing the steps, 8 runs (80 to 81 atoms): 49 to 1,924 s each on 16 vCPUs (AMD EPYC, Intel Xeon, Intel Xeon 6975P-C).", "r²SCAN+rVV10 single point, with a search for lower electronic states, 19 runs (80 to 81 atoms): 78 to 962 s each on 16 vCPUs (AMD EPYC, Intel Xeon, Intel Xeon 6975P-C, Intel Xeon Platinum 8488C).", "search for the step's paths with the learned potential PET-MAD and D3(BJ) (81 atoms): 1,206 s on 16 vCPUs (Intel Xeon).", "starts for a second search with the learned potential PET-MAD and D3(BJ) (81 atoms): 201 s on 8 vCPUs (AMD EPYC).", "searches for saddles and their ends with a learned potential, and not DFT (81 atoms): 127 s on one shared H100.", "single points on a second search's paths with the learned potential PET-MAD and D3(BJ) (81 atoms): 48 s on 4 vCPUs (AMD EPYC).", "r²SCAN+rVV10 relaxation of a molecule in the DFT code, with the learned potential PET-MAD choosing the steps (1 atoms): 75 s on 8 vCPUs (AMD EPYC).", "r²SCAN+rVV10 single point of a molecule in the DFT code, with a search for lower electronic states (1 atoms): 127 s on 8 vCPUs (AMD EPYC).", "r²SCAN+rVV10 search for saddles and their ends in the DFT code, with the learned potential PET-MAD choosing the steps (81 atoms): 8,885 s on 16 vCPUs (Intel Xeon).", "search for the lowest product with the learned potential PET-MAD and D3(BJ) (81 atoms): 172 s on 16 vCPUs (Intel Xeon).", "first guesses at the step's saddles with the learned potential PET-MAD and D3(BJ) (81 atoms): 117 s on 16 vCPUs (Intel Xeon).", "relaxations with a learned potential, and not DFT (81 atoms): 23 s on one shared H100.", "checks of the proposed structures with the learned potential PET-MAD and D3(BJ) (81 atoms): 19 s on 8 vCPUs (Intel Xeon).", "rev-vdW-DF2 single point of a molecule in the DFT code, with a search for lower electronic states (1 atoms): 102 s on 8 vCPUs (AMD EPYC).", "RPBE single point of a molecule in the DFT code, with a search for lower electronic states (1 atoms): 35 s on 8 vCPUs (AMD EPYC).", "HSE06-D3(BJ) single point of a molecule in the DFT code, with a search for lower electronic states (1 atoms): 33 s on 8 vCPUs (AMD EPYC).", "rev-vdW-DF2 single point, with a search for lower electronic states (80 atoms): 56 s on 16 vCPUs (Intel Xeon).", "RPBE single point, with a search for lower electronic states (80 atoms): 60 s on 16 vCPUs (AMD EPYC).", "HSE06-D3(BJ) single point, with a search for lower electronic states (80 atoms): 14 s on one H200.", "rev-vdW-DF2 single points on 8 structures in the DFT code, with a search for lower electronic states (81 atoms): 1,155 s on 16 vCPUs (AMD EPYC 9755).", "RPBE single points on 8 structures in the DFT code, with a search for lower electronic states (81 atoms): 831 s on 16 vCPUs (AMD EPYC 9755).", "HSE06-D3(BJ) single points on 8 structures in the DFT code, with a search for lower electronic states (81 atoms): 126 s on one H100.", "r²SCAN+rVV10 force constants by finite differences in the DFT code, 12 runs (80 to 81 atoms): 670 to 2,198 s each on 16 vCPUs (AMD EPYC, AMD EPYC 9755, Intel Xeon, Intel Xeon 6975P-C).", "r²SCAN+rVV10 force constants by finite differences in the DFT code (1 atoms): 80 s on 8 vCPUs (AMD EPYC).", "search for open lines to the bond with the learned potential PET-MAD and D3(BJ) (81 atoms): 296 s on 16 vCPUs (Intel Xeon).", "r²SCAN+rVV10 search for a direct attack in the DFT code, with the learned potential PET-MAD choosing the steps (81 atoms): 3,754 s on 16 vCPUs (Intel Xeon).", "search for an intact product with the learned potential PET-MAD and D3(BJ) (81 atoms): 246 s on 16 vCPUs (Intel Xeon).", "rev-vdW-DF2 single points on 2 structures in the DFT code, with a search for lower electronic states (81 atoms): 292 s on 16 vCPUs (Intel Xeon 6975P-C).", "RPBE single points on 2 structures in the DFT code, with a search for lower electronic states (81 atoms): 203 s on 16 vCPUs (AMD EPYC 9755).", "HSE06-D3(BJ) single points on 2 structures in the DFT code, with a search for lower electronic states (81 atoms): 29 s on one H100.", "single points of a molecule or a capped cluster in HSE06-D3(BJ), ωB97M-V, r²SCAN+rVV10, in a triple-zeta basis, in the DFT code, 4 runs (1 to 26 atoms): 4 to 258 s each on 8 vCPUs (AMD EPYC, AMD EPYC 9755).", "CCSD(T) of a molecule or a capped cluster in a triple-zeta basis, with MP2 in a quadruple-zeta one, in the DFT code, 3 runs (25 to 26 atoms): 203 to 1,821 s each on 32 vCPUs (AMD EPYC, AMD EPYC 9755).", "CCSD(T) of a molecule or a capped cluster in a triple-zeta basis, with MP2 in a quadruple-zeta one, in the DFT code (1 atoms): 3 s on 8 vCPUs (AMD EPYC)."]}